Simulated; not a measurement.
{"defect": "O in place of N", "place": "4.2 Å inside the electrode from interface 1", "stack": "amorphous HfO₂ and amorphous SiO₂ between TiN(001) electrodes with 1.7 more O per nm²", "series": ["O in place of N, in a stack of amorphous HfO₂ and amorphous SiO₂ between TiN(001) electrodes with 1.7 more O per nm², by its depth"], "model": "The clean cell has 311 atoms and an area of 116 Å², with sides of 10.8 and 10.8 Å. It repeats the electrode and the oxide with no vacuum, so it's a shorted capacitor with two interfaces, whose outer planes of metal are 23.0 Å apart. The amorphous HfO₂ lies at interface 1 and reaches 12.2 Å from it, and the amorphous SiO₂ at interface 2. The electrode is 5 atomic planes of rock-salt TiN(001). It has r²SCAN's lattice. The oxide has 2 O atoms beyond its formula for each interface. So thin a glass lies partly in layers along the electrodes. The clean stack has fields of its own, which a charged defect feels: its bands fall towards the boundary between the oxides from both sides, by about 1.2 eV through the SiO₂. The learned potential PET-MAD melted the oxide and cooled it over 19 ps to its bulk's density, with springs that kept the electrode whole, the silica fully bonded and the layers from mixing. r²SCAN took the lowest of 3 such stacks, tried 56 local disturbances on it (none of the last round lowered it by over 0.06 eV), and relaxed its atoms and period. It is one model, and a real interface has many structures. A barrier comes from a straight line through the oxide's inner potentials, extended towards the metal, though in a glass they can bend. ", "method": "Plane-wave PAW DFT, with waves that fade out about a cutoff of 510 eV and end at 561, a shifted 2×2×1 k-mesh and 0.2 eV of Gaussian smearing, extrapolated to none. The meta-GGA r²SCAN relaxed all the atoms. The screened hybrid HSE06, the meta-GGA LAK and the GGA PBEsol are single points on its structures. Each functional's last run had a search for lower electronic states, and a free spin unless a note says otherwise. A hybrid gives the oxide the widest gap of these, and is the least suited to the metal. The learned potential PET-MAD relaxed 11 starts at this site. r²SCAN relaxed 1 of the resulting forms. Before r²SCAN's lowest form was chosen, another learned potential relaxed 64 distortions of the best so far, which gave no new form to try. The lattice is the clean stack's. Every formation energy includes r²SCAN's step to a 4×4×1 mesh, which is +0.02 eV. The oxide's band edges are its bulk's in the same functional, lined up by the potential at its inner atoms. A glass's lie in the tails of its bands. The cell is neutral, so any charge on the defect comes from the electrodes, whose Fermi level sets it. Every value is for this cell's 8.6 × 10¹³ defects per cm², with no correction to a lone defect. Inside the oxide that density favours smaller charges, lowers a positive defect's levels and raises a negative one's. No value has vibrations or temperature.", "known_errors": "Against 10 measured barriers for electrons, in stacks with stoichiometric interfaces, HSE06 was 1.34 eV off on average (42% of their size), mostly too low. That failed our check, as it did no better between like cases than predicting no change. Against 8 measured barriers for electrons, in stacks with oxidised interfaces, HSE06 was 0.80 eV off on average (25% of their size), mostly too low. That failed our check, as it did no better between like cases than predicting no change. A defect's shift of the barrier had the measured sign in 9 of 9 cases in HSE06, as a median over sites, though 7 of those medians were under 0.1 eV. No formation energy or size of a shift was checked. Where this model's barriers differ from a real gate's, a defect inside the oxide can take another charge there, and its energy differs by about its charge times that. In r²SCAN, doubling the cell's area (at one k-point) lowered the formation energies of charged defects inside the oxide by 0.07 to 0.21 eV in HfO₂ (four cases, averaging 3.5% of their mean size) and by 0.4 to 0.5 eV in SiO₂ (three, 23%). It moved two in amorphous Al₂O₃ by −0.1 and +0.7 eV, the second of which had rebuilt the small cell's glass, and two at an interface by up to 0.06 eV. A harder search, from other random starts, agreed within 0.02 eV in 22 of 23 sampled cases, and lowered one O vacancy in a glass by 1.4 eV (23%). Both used only PET-MAD. Further starts from another learned potential lowered 5 of 50 cases by over 0.1 eV, by a median of 0.4 eV (19%) and up to 4.8, and the method says whether this case had those. No search annealed, so a lower form can still be missed, above all in a glass.", "conventions": "A formation energy exchanges atoms with O₂ molecules and N₂ molecules. Edges and peaks count from the Fermi level, and the near atoms' places from the defect, with z rising through the oxide from interface 1 to 2. The barrier runs from the Fermi level to the oxide's conduction edge. The bands' shift fades towards a far electrode because the two are shorted. The barrier's shift follows that of the bands back to the nearer interface, and a positive one raises the electrode's effective work function.", "the_site_in_the_clean_stack_in_r²SCAN": [{"atom": "N62", "bonds_angstrom": ["Ti 2.07", "Ti 2.08", "Ti 2.12", "Ti 2.12", "Ti 2.13", "Ti 2.13"], "bader_charge": -1.84}], "formation_energy_eV": {"HSE06": -1.47, "LAK": -1.67, "r²SCAN": -1.64, "PBEsol": -1.56}, "shift_of_that_barrier_eV": {"HSE06": -0.01, "LAK": 0.0, "r²SCAN": 0.0, "PBEsol": 0.0}, "agreement_of_the_functionals": {"formation_energy": "the same sign in all, with a spread of 0.20 eV, or 13% of its mean size", "shift_of_the_barrier": "within 0.02 eV of zero in all, with a spread of 0.01 eV"}, "relaxed_structure": {"r²SCAN": {"bonds_angstrom": {"O312": {"Ti44": 2.14, "Ti96": 2.15, "Ti66": 2.2, "Ti67": 2.2, "Ti73": 2.21, "Ti74": 2.23}}, "largest_move_of_a_host_atom_angstrom": {"within 5 Å": 0.09, "beyond": 0.01}, "near_atoms_angstrom": {"O312": [0.0, 0.0, 0.0], "Ti44": [0.02, 0.0, -2.14], "Ti96": [-0.01, 0.0, 2.15], "Ti66": [2.16, 0.42, 0.03], "Ti67": [-0.44, 2.16, -0.02], "Ti73": [0.42, -2.17, -0.02], "Ti74": [-2.18, -0.43, -0.02], "N85": [-0.42, 2.07, 2.08], "N92": [-2.09, -0.41, 2.08], "N91": [0.4, -2.08, 2.1], "N56": [1.65, 2.48, 0.0], "N84": [2.06, 0.41, 2.12], "N61": [2.48, -1.66, 0.01], "N39": [0.41, -2.08, -2.1], "N33": [-0.42, 2.08, -2.11], "N32": [2.06, 0.4, -2.13], "N40": [-2.08, -0.42, -2.11]}}}, "electrons": {"HSE06": {"oxide_edges_nearest_the_defect_in_the_clean_stack_eV": {"valence": -4.18}, "bader_charges": {"O312": -1.5, "Ti44": 1.85, "Ti96": 1.9, "Ti66": 1.85, "Ti67": 1.87, "Ti73": 1.86, "Ti74": 1.88}, "their_changes_from_the_clean_stack": {"Ti44": 0.0, "Ti96": 0.0, "Ti66": -0.01, "Ti67": -0.01, "Ti73": -0.01, "Ti74": -0.01}, "spin_on_the_near_atoms_muB": 0.0, "shift_of_the_oxide's_bands_eV_by_distance_from_that_interface": {"5 Å": -0.01, "8 Å": -0.01, "11 Å": 0.0, "15 Å": 0.0, "18 Å": 0.0}}, "LAK": {"oxide_edges_nearest_the_defect_in_the_clean_stack_eV": {"valence": -3.49}, "bader_charges": {"O312": -1.48, "Ti44": 1.87, "Ti96": 1.92, "Ti66": 1.87, "Ti67": 1.89, "Ti73": 1.88, "Ti74": 1.89}, "their_changes_from_the_clean_stack": {"Ti44": -0.01, "Ti96": 0.0, "Ti66": -0.02, "Ti67": -0.02, "Ti73": -0.02, "Ti74": -0.02}, "spin_on_the_near_atoms_muB": 0.0, "shift_of_the_oxide's_bands_eV_by_distance_from_that_interface": {"5 Å": -0.01, "8 Å": 0.0, "11 Å": 0.0, "15 Å": 0.0, "18 Å": 0.0}}, "r²SCAN": {"oxide_edges_nearest_the_defect_in_the_clean_stack_eV": {"valence": -3.34}, "bader_charges": {"O312": -1.47, "Ti44": 1.81, "Ti96": 1.85, "Ti66": 1.81, "Ti67": 1.83, "Ti73": 1.82, "Ti74": 1.83}, "their_changes_from_the_clean_stack": {"Ti44": 0.0, "Ti96": 0.0, "Ti66": -0.01, "Ti67": -0.01, "Ti73": -0.01, "Ti74": -0.01}, "spin_on_the_near_atoms_muB": 0.0, "shift_of_the_oxide's_bands_eV_by_distance_from_that_interface": {"5 Å": -0.01, "8 Å": 0.0, "11 Å": 0.0, "15 Å": 0.0, "18 Å": 0.0}}, "PBEsol": {"oxide_edges_nearest_the_defect_in_the_clean_stack_eV": {"valence": -2.91}, "bader_charges": {"O312": -1.4, "Ti44": 1.71, "Ti96": 1.75, "Ti66": 1.71, "Ti67": 1.73, "Ti73": 1.73, "Ti74": 1.73}, "their_changes_from_the_clean_stack": {"Ti44": 0.0, "Ti96": 0.0, "Ti66": -0.01, "Ti67": -0.01, "Ti73": -0.01, "Ti74": -0.01}, "spin_on_the_near_atoms_muB": 0.0, "shift_of_the_oxide's_bands_eV_by_distance_from_that_interface": {"5 Å": -0.01, "8 Å": 0.0, "11 Å": 0.0, "15 Å": 0.0, "18 Å": 0.0}}}, "run_times": ["search of the defect's forms with the learned potential PET-MAD (311 atoms): 145 s on 16 vCPUs (AMD EPYC).", "relaxation with r²SCAN, 2 runs (311 atoms): 142 to 405 s each on 16 vCPUs (AMD EPYC).", "single point with r²SCAN, 4 runs (311 atoms): 472 to 1,080 s each on 32 vCPUs (AMD EPYC).", "relaxations with a learned potential, and not DFT (311 atoms): 9 s on one shared H100.", "single point with HSE06, 2 runs (311 atoms): 339 to 355 s each on one H100.", "single point with LAK, 2 runs (311 atoms): 738 to 1,285 s each on 32 vCPUs (AMD EPYC).", "single point with PBEsol, 2 runs (311 atoms): 500 to 1,007 s each on 32 vCPUs (AMD EPYC)."]}